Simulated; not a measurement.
{"material": "amorphous SiO₂/largely crystalline HfO₂ with an oxide layer of 75% Ba and 25% Mg", "family": "dipole layers between amorphous silica and largely crystalline hafnia", "design": {"dopant": "Ba", "codopant": "Mg", "share": 25}, "added_cations_1e14_per_cm2": {"Ba": 5.44, "Mg": 1.81}, "method": "Learned potentials made this structure. NEP89 quenched the two films, and PET-MAD relaxed them, and then, with every mass set to 25 u, melted the middle of the stack at 5000 K, held it at 3200 K for 4.5 ps, cooled it to 1400 K in 9 ps and then to 100 K, and relaxed it. r²SCAN at 500 eV (PAW, Γ point, dipole correction) then relaxed it for up to 12 steps, towards 0.12 eV/Å. Atoms tagged 0 stayed where the potentials put them, and those tagged 2 moved as one body. The undoped stacks' and crystalline oxides' values were calculated beforehand in the DFT code, with the same PAW files. A threshold shift is the vacuum step of a blank, which is the same stack with a layer of HfO₂, less this stack's.", "check_against_measurements": "This method missed its check: for six elements, differences between mean shifts were 0.32 V off, where 0.25 was allowed and predicting no change gives 0.44. That supports a large change's direction, and not its size. The other quantities are unchecked. No measured shift was compared for Ba.", "limits": "There is no silicon channel, gate metal or fixed charge, and the layer was put at the interface by hand. The potentials have no explicit long-range electrostatics. PET-MAD's energies favour large dipoles more than r²SCAN's do, so it probably exaggerates differences between layers. The slab's free faces can set its gap. The melt's height is fixed by an assumed volume for each oxide, which the added thickness mostly repeats.", "note": "This is one small glass. Its step scatters from glass to glass by 0.6 to 1.2 V, depending on the layer, so only the mean of many is a prediction. A state's shares are as the DFT code divides it among the atoms, and another division would give other shares.", "zero_of_the_shifts": "The blank only adds HfO₂ to HfO₂, which should shift nothing, yet its vacuum step lies 0.26 ± 0.05 V from that of the stack with no layer, for an unknown cause. So the zero of these shifts is unsure by about that much, and those from the blank were mostly more negative than the measured ones.", "threshold_shift_of_all_cells_V": {"mean": -1.314, "standard_error": 0.082, "cells": 126, "mean_from_the_stack_with_no_layer": -1.048}, "r2SCAN": {"vacuum_step_hafnia_less_silica_eV": -2.136, "slab_gap_eV": 3.249, "highest_filled_state_shares": {"Si": 0.05, "O": 0.94, "Hf": 0.0, "Ba": 0.01, "Mg": 0.0}, "lowest_empty_state_shares": {"Si": 0.0, "O": 0.4, "Hf": 0.6, "Ba": 0.0, "Mg": 0.0}, "threshold_shift_V": -0.266, "largest_force_left_eV_per_angstrom": 0.114, "dopants": {"Ba": {"effective_coordination_number": 6.06, "oxygen_bond_angstrom": 2.743, "share_of_its_oxygens_on_Si": 0.5, "share_of_its_oxygens_on_Hf": 0.62}, "Mg": {"effective_coordination_number": 3.32, "oxygen_bond_angstrom": 1.966, "share_of_its_oxygens_on_Si": 0.86, "share_of_its_oxygens_on_Hf": 0.14}}, "Si_O_Si_bridges": 42, "oxygens_on_one_Si": 12, "O_O_bonds": 0}, "structure_from_the_learned_potentials": {"cell_angstrom": [10.5, 10.5, 29.0], "elements": "Si O O O O O Si Si Si O O Si O O O O Si O Si O O Si Si O O O Si O O Si O O Si Si O Si O Si O O Si Si Si O O O O O Si O O O O O O O O O Si O O O Si O Si O Si O O O Si O Hf Hf Hf O O O O O O O O O O O O Hf Hf Hf O O Hf Hf Hf O Hf Hf O Hf Hf O O O O O Hf O O O Hf Hf O Hf O O O Hf O Hf O O O O O O O O Hf O O O O O O Hf Hf Hf O Hf O O O O O O O O Ba Ba Ba Ba O O Mg Mg O Ba O Ba", "tags": "1110001011101001010110000001010001111000110010010101001010110110100101012222112221122111111211222121212111221111211122122111122222122121222111221111111111111111", "positions_angstrom": [[10.152, 7.79, 12.434], [9.086, 5.292, 9.683], [5.499, 9.799, 10.426], [1.648, 9.165, 5.463], [3.771, 7.743, 5.085], [7.476, 1.032, 5.726], [1.576, 0.337, 15.072], [8.667, 5.42, 8.139], [9.946, 5.142, 11.061], [5.289, 0.509, 12.991], [5.576, 5.55, 13.012], [5.131, 8.196, 5.872], [6.463, 8.714, 12.732], [7.151, 5.95, 8.02], [3.136, 3.356, 7.029], [9.558, 8.8, 11.319], [9.757, 3.975, 6.117], [9.653, 3.674, 11.619], [4.71, 3.02, 7.001], [5.584, 1.785, 15.439], [2.17, 4.321, 9.154], [0.182, 9.459, 6.079], [2.316, 7.725, 5.782], [6.136, 0.165, 7.749], [9.752, 8.157, 5.742], [8.655, 4.036, 7.306], [6.038, 0.501, 6.189], [3.181, 6.89, 9.707], [9.465, 2.635, 5.312], [2.52, 5.478, 10.271], [4.958, 1.707, 6.063], [1.26, 6.576, 5.362], [10.224, 6.617, 5.927], [2.294, 9.285, 12.375], [6.62, 1.562, 10.076], [5.237, 2.503, 10.119], [9.498, 6.319, 12.112], [5.891, 5.716, 7.031], [1.317, 1.88, 8.33], [0.708, 3.971, 6.834], [6.516, 0.069, 9.371], [4.878, 4.375, 12.218], [0.189, 0.71, 8.489], [9.818, 6.382, 7.498], [3.923, 1.974, 10.749], [0.458, 9.828, 7.655], [9.933, 0.17, 5.363], [8.634, 0.729, 11.843], [9.016, 1.282, 6.08], [3.881, 8.784, 12.328], [6.062, 6.858, 5.857], [10.329, 0.502, 10.005], [9.345, 1.273, 7.7], [4.539, 5.926, 7.922], [1.03, 5.576, 10.907], [2.402, 7.455, 7.392], [1.927, 10.324, 11.294], [9.585, 5.311, 5.189], [5.584, 1.94, 13.796], [3.482, 4.844, 11.442], [4.741, 8.423, 7.443], [1.28, 7.975, 12.455], [5.292, 9.609, 12.073], [5.104, 2.772, 8.545], [9.091, 10.211, 10.718], [5.697, 9.625, 5.366], [1.774, 3.389, 7.899], [9.476, 8.092, 13.874], [5.662, 4.224, 6.431], [4.524, 3.153, 13.325], [3.788, 7.325, 8.199], [7.982, 9.907, 9.55], [4.383, 4.512, 23.475], [7.883, 9.765, 23.493], [6.132, 1.848, 22.378], [7.883, 0.733, 22.101], [2.696, 7.498, 20.049], [4.389, 10.39, 18.797], [6.134, 8.47, 23.862], [4.384, 3.259, 21.89], [7.886, 8.514, 21.908], [6.31, 6.912, 15.405], [1.645, 10.031, 18.997], [6.13, 5.66, 23.907], [6.129, 0.414, 23.914], [4.383, 2.263, 17.967], [5.061, 4.858, 18.854], [3.394, 5.885, 18.496], [4.453, 8.617, 19.697], [6.798, 8.183, 16.831], [6.072, 7.652, 20.353], [4.383, 0.732, 22.093], [9.453, 6.017, 18.296], [1.042, 3.351, 19.703], [4.382, 9.767, 23.49], [0.882, 0.733, 22.094], [0.882, 4.514, 23.48], [7.885, 2.85, 19.627], [4.385, 8.512, 21.906], [5.777, 0.75, 17.414], [7.881, 4.512, 23.478], [0.617, 4.928, 18.581], [2.632, 0.416, 23.911], [6.081, 2.204, 20.289], [2.673, 1.996, 20.184], [2.754, 4.515, 19.908], [2.634, 7.102, 22.387], [9.629, 3.22, 23.853], [9.721, 2.26, 20.142], [0.389, 9.867, 15.647], [4.381, 3.239, 19.778], [0.69, 8.504, 19.722], [9.636, 8.473, 23.863], [7.908, 8.5, 19.814], [9.592, 7.108, 20.249], [7.425, 1.862, 17.898], [7.883, 5.988, 22.095], [9.632, 1.851, 22.382], [2.684, 0.399, 16.294], [9.634, 7.104, 22.388], [2.634, 5.661, 23.908], [8.485, 8.92, 16.272], [6.854, 9.687, 18.564], [7.74, 7.17, 18.329], [1.181, 2.315, 17.994], [2.634, 3.221, 23.846], [0.878, 3.26, 21.896], [9.634, 0.416, 23.915], [2.633, 1.85, 22.376], [7.882, 3.261, 21.893], [8.196, 4.514, 18.794], [9.632, 5.661, 23.908], [0.884, 5.985, 22.094], [9.542, 9.677, 19.814], [0.883, 8.511, 21.906], [10.321, 7.81, 15.758], [0.883, 9.767, 23.489], [6.133, 7.103, 22.386], [6.131, 3.218, 23.847], [2.692, 0.969, 18.185], [4.511, 7.568, 18.014], [9.475, 5.981, 16.327], [4.384, 5.986, 22.089], [2.633, 8.473, 23.86], [3.306, 5.249, 16.703], [1.417, 6.901, 15.23], [2.308, 9.941, 13.906], [1.066, 1.774, 14.593], [1.116, 4.313, 15.757], [1.665, 2.163, 11.773], [9.696, 0.468, 17.666], [3.692, 7.916, 15.158], [7.073, 2.418, 13.419], [0.233, 7.755, 17.916], [7.964, 2.576, 11.693], [6.742, 6.966, 13.476], [5.876, 3.75, 11.039], [5.818, 4.38, 16.245], [5.7, 9.719, 16.162], [8.063, 10.41, 14.127]]}, "structure_after_r2SCAN": {"cell_angstrom": [10.5, 10.5, 29.0], "elements": "Si O O O O O Si Si Si O O Si O O O O Si O Si O O Si Si O O O Si O O Si O O Si Si O Si O Si O O Si Si Si O O O O O Si O O O O O O O O O Si O O O Si O Si O Si O O O Si O Hf Hf Hf O O O O O O O O O O O O Hf Hf Hf O O Hf Hf Hf O Hf Hf O Hf Hf O O O O O Hf O O O Hf Hf O Hf O O O Hf O Hf O O O O O O O O Hf O O O O O O Hf Hf Hf O Hf O O O O O O O O Ba Ba Ba Ba O O Mg Mg O Ba O Ba", "tags": "1110001011101001010110000001010001111000110010010101001010110110100101012222112221122111111211222121212111221111211122122111122222122121222111221111111111111111", "positions_angstrom": [[10.073, 7.79, 12.347], [9.057, 5.287, 9.683], [5.409, 9.818, 10.364], [1.648, 9.165, 5.463], [3.771, 7.743, 5.085], [7.476, 1.032, 5.726], [1.384, 0.399, 14.892], [8.667, 5.42, 8.139], [9.926, 5.123, 11.043], [5.179, 0.536, 12.904], [5.548, 5.558, 12.968], [5.131, 8.196, 5.872], [6.381, 8.759, 12.646], [7.151, 5.95, 8.02], [3.136, 3.356, 7.029], [9.533, 8.727, 11.149], [9.757, 3.975, 6.117], [9.648, 3.642, 11.575], [4.71, 3.02, 7.001], [5.465, 1.832, 15.314], [2.158, 4.32, 9.155], [0.182, 9.459, 6.079], [2.316, 7.725, 5.782], [6.136, 0.165, 7.749], [9.752, 8.157, 5.742], [8.655, 4.036, 7.306], [6.038, 0.501, 6.189], [3.165, 6.904, 9.703], [9.465, 2.635, 5.312], [2.485, 5.5, 10.251], [4.958, 1.707, 6.063], [1.26, 6.576, 5.362], [10.224, 6.617, 5.927], [2.205, 9.299, 12.192], [6.601, 1.565, 10.09], [5.22, 2.518, 10.111], [9.474, 6.283, 12.104], [5.891, 5.716, 7.031], [1.317, 1.88, 8.33], [0.708, 3.971, 6.834], [6.473, 0.076, 9.358], [4.83, 4.408, 12.157], [0.189, 0.71, 8.489], [9.818, 6.382, 7.498], [3.909, 1.996, 10.748], [0.458, 9.828, 7.655], [9.933, 0.17, 5.363], [8.609, 0.667, 11.827], [9.016, 1.282, 6.08], [3.794, 8.801, 12.285], [6.062, 6.858, 5.857], [10.263, 0.531, 9.991], [9.345, 1.273, 7.7], [4.539, 5.926, 7.922], [0.992, 5.59, 10.876], [2.402, 7.455, 7.392], [1.94, 10.238, 10.996], [9.585, 5.311, 5.189], [5.487, 1.973, 13.678], [3.423, 4.888, 11.44], [4.741, 8.423, 7.443], [1.201, 7.994, 12.391], [5.195, 9.634, 12.0], [5.104, 2.772, 8.545], [9.05, 10.177, 10.669], [5.697, 9.625, 5.366], [1.774, 3.389, 7.899], [9.302, 8.155, 13.722], [5.662, 4.224, 6.431], [4.44, 3.196, 13.254], [3.788, 7.325, 8.199], [7.923, 9.891, 9.526], [4.114, 4.601, 23.273], [7.614, 9.853, 23.291], [5.864, 1.936, 22.176], [7.614, 0.821, 21.898], [2.462, 7.535, 19.859], [4.168, 10.475, 18.621], [5.866, 8.559, 23.66], [4.115, 3.348, 21.688], [7.618, 8.602, 21.705], [6.095, 6.975, 15.29], [1.46, 10.028, 18.788], [5.862, 5.748, 23.705], [5.861, 0.502, 23.712], [4.122, 2.333, 17.758], [4.893, 4.9, 18.706], [3.282, 5.965, 18.319], [4.181, 8.719, 19.521], [6.545, 8.26, 16.689], [5.806, 7.763, 20.164], [4.114, 0.82, 21.891], [9.153, 6.064, 18.102], [0.77, 3.376, 19.488], [4.114, 9.855, 23.288], [0.614, 0.822, 21.891], [0.614, 4.602, 23.278], [7.615, 2.94, 19.415], [4.116, 8.6, 21.704], [5.557, 0.832, 17.233], [7.612, 4.6, 23.276], [0.234, 4.896, 18.383], [2.364, 0.505, 23.709], [5.823, 2.259, 20.086], [2.415, 2.045, 19.99], [2.486, 4.563, 19.599], [2.366, 7.191, 22.185], [9.36, 3.309, 23.651], [9.445, 2.337, 19.938], [0.197, 9.924, 15.462], [4.119, 3.283, 19.566], [0.454, 8.534, 19.521], [9.367, 8.561, 23.661], [7.661, 8.593, 19.624], [9.334, 7.162, 20.057], [7.214, 1.947, 17.7], [7.615, 6.076, 21.893], [9.363, 1.939, 22.18], [2.504, 0.409, 16.104], [9.366, 7.192, 22.186], [2.366, 5.749, 23.706], [8.268, 8.959, 16.147], [6.657, 9.809, 18.393], [7.466, 7.241, 18.18], [0.932, 2.328, 17.789], [2.365, 3.309, 23.643], [0.609, 3.349, 21.694], [9.365, 0.504, 23.712], [2.364, 1.938, 22.174], [7.614, 3.349, 21.691], [7.844, 4.591, 18.54], [9.364, 5.749, 23.706], [0.616, 6.074, 21.892], [9.332, 9.725, 19.616], [0.614, 8.599, 21.704], [10.105, 7.863, 15.618], [0.614, 9.856, 23.287], [5.865, 7.191, 22.184], [5.863, 3.307, 23.645], [2.458, 1.009, 17.981], [4.337, 7.685, 17.835], [9.202, 6.043, 16.138], [4.115, 6.074, 21.887], [2.364, 8.561, 23.658], [3.141, 5.361, 16.532], [1.187, 6.941, 15.091], [2.112, 10.09, 13.661], [0.888, 1.853, 14.454], [0.893, 4.377, 15.606], [1.616, 2.089, 11.677], [9.446, 0.527, 17.487], [3.465, 7.966, 15.009], [6.979, 2.438, 13.299], [-0.006, 7.775, 17.736], [7.969, 2.528, 11.622], [6.658, 7.023, 13.403], [5.824, 3.801, 10.978], [5.678, 4.449, 16.046], [5.461, 9.784, 16.002], [7.891, 10.454, 14.068]]}, "run_times": ["melt and quench of 2 cells with the learned potential PET-MAD, 64 runs (160 atoms): 1,938 to 5,224 s each on 4 vCPUs (AMD EPYC, Intel Xeon).", "r²SCAN relaxation, 127 runs (160 atoms): 118 to 1,087 s each on 16 vCPUs (AMD EPYC, Intel Xeon).", "HSE06 single point, 4 runs (160 atoms): 480 to 941 s each on 16 vCPUs (AMD EPYC, Intel Xeon)."]}